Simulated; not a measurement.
{"formula": "BiCu3O2(SeO3)2Br", "space_group": "Pmmn", "property": "electric field gradients and quadrupole couplings", "method": {"name": "r²SCAN+U+rVV10 (U = 3 eV on Cu)", "program": "dft", "known_error": "In our tests on 74 crystals, none a known magnet or with a U, 83 quadrupole couplings lay typically 10% from the measured ones, but small ones can be far off, and in four salts with nearly degenerate d orbitals Fe's Mössbauer splittings were mostly 1.6 to 3 times too large."}, "notes": ["The gradients are for atoms at rest. Vzz is the tensor's principal value of largest size. A coupling is the size of eQVzz/h, for the isotope's tabulated quadrupole moment Q (Stone, IAEA, INDC(NDS)-0833, 2021, and for Bi arXiv:2503.19488). A site's number counts its element's sites in the structure's order. The gradients are calculated with harder PAW data than usual, which can change the gradients at elements other than Bi by about a tenth.", "Spin–orbit coupling is left out, which can move the gradients at and beside Bi. In our tests it moved some heavy elements' by next to nothing, and Bi's in Bi₂Se₃ by over half.", "The gradients are those of the magnetic state, whose order, uneven filling of the orbitals or slight distortion can give a site a gradient or an asymmetry that the structure's symmetry forbids. Where it makes a site's atoms differ, the largest is given. An NQR line leaves out the hyperfine field of that order, which would split it.", "The remaining notes are on the crystal's structure and ground state.", "In our tests on ten oxides and oxychlorides of divalent Cu, the gap in r²SCAN with a U missed measured ones by 0.4 eV on average, and was from 1.0 too narrow to 0.4 too wide.", "r²SCAN+U+rVV10 can choose the wrong magnetic order, or give one to a crystal that really has none.", "Where Cu is beyond divalent, the gap and the moments can be false: r²SCAN with a U gave both to LaCuO₃, whose films are paramagnetic metals (Wang et al., arXiv:2504.07369, 2025)."], "caution": "Some of these results are doubtful; see the notes after them.", "values": {"sites": {"Bi": {"Vzz_1e21_V_per_m2": -38.2, "asymmetry": 0.82, "Vzz_axis": "along c", "isotope": "209Bi", "quadrupole_coupling_size_MHz": 390, "highest_NQR_line_MHz": 61.3}, "Cu1": {"Vzz_1e21_V_per_m2": -12.7, "asymmetry": 0.1, "isotope": "63Cu", "quadrupole_coupling_size_MHz": 67.5, "highest_NQR_line_MHz": 33.8}, "Cu2": {"Vzz_1e21_V_per_m2": -13.3, "asymmetry": 0.2, "isotope": "63Cu", "quadrupole_coupling_size_MHz": 70.9, "highest_NQR_line_MHz": 35.7}, "Se": {"Vzz_1e21_V_per_m2": -37.0, "asymmetry": 0.09}, "Br": {"Vzz_1e21_V_per_m2": -10.4, "asymmetry": 0.14, "isotope": "79Br", "quadrupole_coupling_size_MHz": 77.3, "highest_NQR_line_MHz": 38.8}, "O1": {"Vzz_1e21_V_per_m2": -1.11, "asymmetry": 0.09, "isotope": "17O", "quadrupole_coupling_size_MHz": 0.689, "highest_NQR_line_MHz": 0.206}, "O2": {"Vzz_1e21_V_per_m2": 13.8, "asymmetry": 0.3, "isotope": "17O", "quadrupole_coupling_size_MHz": 8.57, "highest_NQR_line_MHz": 2.53}, "O3": {"Vzz_1e21_V_per_m2": 13.5, "asymmetry": 0.43, "isotope": "17O", "quadrupole_coupling_size_MHz": 8.34, "highest_NQR_line_MHz": 2.42}}}, "structure": {"origin_choice": 2, "cell": {"a": 6.326, "b": 9.66, "c": 7.231}, "sites": [["Bi", "2a", 0.25, 0.25, 0.2455], ["Cu", "2a", 0.25, 0.25, 0.793], ["Cu", "4c", 0, 0, 0], ["Se", "4e", 0.25, 0.5562, 0.6068], ["Br", "2b", 0.25, 0.75, 0.1522], ["O", "4e", 0.25, 0.1135, 0.9909], ["O", "4e", 0.25, 0.1178, 0.5872], ["O", "8g", 0.0398, 0.5829, 0.7522]], "relaxed_in": "r²SCAN+U+rVV10 (U = 3 eV on Cu)", "starting_structure": "a measured one from the Crystallography Open Database"}, "ground_state": {"method": "r²SCAN+U+rVV10", "program": "dft", "energy_above_hull_meV_per_atom": 0, "magnetic_order": "ferromagnetic", "kind_of_order_is_decided_in_this_method": false}, "notes_on_the_results": {"notes": ["By Löwdin's projections, Bi's p orbital along the axis of Vzz holds 0.55 electrons, and the two across it 0.48 each on average. These counts move charge from anions to cations, so they compare only between sites with like neighbours, and to about 0.03 electron. In our tests an imbalance of under 0.2 electron followed the gradient poorly.", "Where the asymmetry is near 1, Vzz's sign and axis say little.", "The remaining notes are on the crystal's structure and ground state.", "The magnetic order is undecided, since the lowest states are too close to rank with confidence.", "The gap depends on the order: in r²SCAN+U+rVV10 and on the same k-points, another state, with opposed spins and no net moment, has a gap that is 0.08 eV wider.", "The electrons with a U may settle in several states, and this is the lowest that a search found in this cell."]}, "run_times": {"this_property": ["r²SCAN+U+rVV10 single point with electric field gradients (30 atoms, 96 k-points, spin-polarised, 800 eV cutoff): 2.8 min on 16 vCPUs (AMD EPYC).", "r²SCAN+U+rVV10 single point (30 atoms, 96 k-points, spin-polarised): 87 s on 16 vCPUs (AMD EPYC).", "Together these used 69 vCPU-minutes."]}}